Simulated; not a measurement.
{"formula": "Rh2FeSn", "space_group": "I4/mmm", "property": "Bader charges", "method": {"name": "r²SCAN, with Bader's analysis of the density", "program": "our DFT code", "known_error": "In our tests on over 100 crystals, our DFT code's and VASP's mean charges of an element differed by 0.01 e in the median, and by about 0.3 e at most, in perchlorates, where our DFT code's match a calculation with all the electrons."}, "notes": ["A Bader charge is not an oxidation state: in a salt it's usually smaller, and in an alloy it also counts how the atoms share the space.", "Our own script averages the atoms' charges, and gives any maximum of the density on a bond between two like atoms of a non-metal or metalloid to those atoms.", "Electrons between the atoms, as in an electride, count as an atom's unless the density has a maximum there.", "The values leave out spin–orbit coupling.", "The remaining notes are on the crystal's structure and ground state.", "r²SCAN can give a metal moments that are too large, or that the real one lacks, and can choose the wrong order."], "caution": "The crystal's structure or ground state is in some doubt; see the notes after the results.", "values": {"mean_charges_e": {"Rh": -0.68, "Fe": 0.69, "Sn": 0.66}, "mean_basin_volumes_Å3": {"Rh": 16.9, "Fe": 10.9, "Sn": 15.1}}, "structure": {"cell": {"a": 4.133, "c": 6.995}, "sites": [["Rh", "4d", 0, 0.5, 0.25], ["Fe", "2a", 0, 0, 0], ["Sn", "2b", 0, 0, 0.5]], "relaxed_in": "r²SCAN", "starting_structure": "a calculated one from the Alexandria database"}, "ground_state": {"method": "r²SCAN", "program": "our DFT code", "energy_above_hull_meV_per_atom": 0, "magnetic_order": "ferromagnetic"}, "notes_on_the_results": {"notes": ["The remaining notes are on the crystal's structure and ground state.", "The crystal's relaxation began in space group Pmmn with 8 atoms in the primitive cell, and ended within 0.03 Å of the higher symmetry of space group I4/mmm.", "Learned potentials relaxed some other structures of this formula and put them higher, and DFT didn't calculate them, so one may still be lower."]}, "run_times": {"this_property": ["Our DFT code, r²SCAN single point with Bader charges (16 atoms, 360 k-points, spin-polarised): 81 s on 16 vCPUs (Intel Xeon)."]}}